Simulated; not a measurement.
{"formula": "Cu3B7O13Br", "space_group": "F-43c", "property": "relaxed structure and formation energy", "method": {"name": "r²SCAN", "program": "dft", "known_error": "On oxides and halides in our tests, it missed measured formation enthalpies by 0.07 eV per atom and volumes by 1% on average. Its competing phases and elements may have used any of our builds. Put on one zero, their energies agreed within 0.13 meV per atom in nine of ten, but about one magnetic run in fifty ended in another state."}, "notes": ["A learned potential took the relaxation's first steps, and DFT finished it. No distortion of lower symmetry was looked for, except any that an order of spins or orbitals brings, so the crystal may be unstable against one.", "The hull is built from a list of measured and predicted phases of these elements, in the same method. Most of those were relaxed by a learned potential and then loosely by DFT, which in a few left the potential's cell as it was.", "In our tests the cohesive energies of 22 transition metals missed by 0.4 eV per atom on average, and a compound carries its elements' errors in proportion.", "A label such as B1 counts that element's sites, in the structure's order.", "Our list of phases has no other structure of this formula, so none was compared.", "r²SCAN can choose the wrong magnetic order, or give one to a crystal that really has none."], "caution": "Some of these results are doubtful; see the notes after them.", "values": {"formation_energy_eV_per_atom": -2.085, "energy_above_hull_meV_per_atom": 0, "cohesive_energy_eV_per_atom": 5.97, "band_gap_eV": 0.91, "gap_is_direct": false, "least_direct_gap_eV": 0.94, "density_g_per_cm3": 4.31, "volume_Å3_per_atom": 8.89, "magnetic_order": "antiferromagnetic", "kind_of_order_is_decided_in_this_method": true, "net_moment_μB_per_formula_unit": 0.0, "dimensions_of_bonding": 3, "is_polar": false, "nearest_neighbours_Å": {"B–O": 1.43, "Cu–O": 2.0, "Cu–Br": 2.99}, "neighbours": {"Cu": "4 O at 2.00 Å and 2 Br at 2.99 Å [CuO₄Br₂ octahedron, angles 84 to 96°]", "B1": "4 O at 1.46 Å", "B2": "4 O (3 at 1.43 and 1 at 1.68 Å)", "O1": "4 B at 1.68 Å", "O2": "2 B at 1.43 and 1.46 Å (115° apart) and 1 Cu at 2.00 Å", "Br": "6 Cu at 2.99 Å"}, "shortest_distances_of_other_pairs_Å": {"Cu–B": 2.99}, "lowest_mixture_of_other_formulas": [{"formula": "CuB2O4", "space_group": "I-42d", "share_of_atoms": 0.729, "formation_energy_eV_per_atom": -2.092, "structure_is_from": "the Materials Project"}, {"formula": "B2O3", "space_group": "P3_121", "share_of_atoms": 0.208, "formation_energy_eV_per_atom": -2.544, "structure_is_from": "the Materials Project"}, {"formula": "CuBr2", "space_group": "C2/m", "share_of_atoms": 0.062, "formation_energy_eV_per_atom": -0.443, "structure_is_from": "the Materials Project"}], "energy_above_that_mixture_meV_per_atom": -3}, "measured": ["Measured at an unlisted temperature: a = 11.955 Å (Nelmes and Hay, Journal of Physics C Solid State Physics, 1981; COD 1511652). The relaxed volume is 0.1% smaller. In the measured cell, the relaxed fractional coordinates put every atom within 0.02 Å of its measured place.", "Measured: volume 8.90 Å³/atom (diffraction)."], "structure": {"cell": {"a": 11.952}, "sites": [["Cu", "24c", 0, 0.25, 0.25], ["B", "24d", 0.25, 0, 0], ["B", "32e", 0.081, 0.081, 0.081], ["O", "8a", 0, 0, 0], ["O", "96h", 0.0172, 0.0991, 0.1803], ["Br", "8b", 0.25, 0.25, 0.25]], "relaxed_in": "r²SCAN", "before_relaxation": {"source": "a measured one from the Crystallography Open Database", "space_group": "F-43c", "cell": {"a": 11.955}, "sites": [["Cu", "24c", 0, 0.25, 0.25], ["B", "24d", 0.25, 0, 0], ["B", "32e", 0.0804, 0.0804, 0.0804], ["O", "8a", 0, 0, 0], ["O", "96h", 0.0178, 0.0997, 0.1804], ["Br", "8b", 0.25, 0.25, 0.25]]}}, "notes_on_the_results": {"notes": ["Through its 4 O and 2 Br, Cu shares corners with 10 Cu (Cu–Br–Cu 90 to 180°) and 8 B. Through its 4 O, B1 shares corners with 4 Cu and 4 B (B–O–B 115°). Through its 4 O, B2 shares corners with 3 Cu and 6 B (B–O–B 109 to 115°).", "The formation energy is relative to fcc Cu, α-rhombohedral B, O₂ molecules and solid Br₂.", "The relaxed crystal is itself among the listed phases, one from the Materials Project, and the Materials Project or the COD lists a sample in its space group.", "The band gap is indirect, from Γ to X. The least direct gap lies at Γ.", "Without a U, the gap in r²SCAN of a compound with moments on an open d shell can be several times too narrow."]}, "run_times": {"relaxation_and_ground_state": ["The learned potential PET-MAD, first guess at the structure, which DFT may not use (48 atoms): 20 s on 4 vCPUs (AMD EPYC).", "r²SCAN single point, 2 runs (48 atoms): 21 s (4×4×4 k-mesh, light settings) and 28 s (3×3×3 k-mesh, spin-polarised) on 4 vCPUs (AMD EPYC).", "r²SCAN single point, 11 runs (spin-polarised): from 13 s (48 atoms, 4×4×4 k-mesh, light settings) to 43 s (96 atoms, 32 k-points, light settings) on 16 vCPUs (AMD EPYC), summing to 4.6 min.", "r²SCAN relaxation, 4 runs (48 atoms, spin-polarised): from 29 s (5×5×5 k-mesh, 2 steps) to 74 s (5×5×5 k-mesh, 3 steps) on 16 vCPUs (AMD EPYC), summing to 3.4 min.", "r²SCAN single point with band energies, 2 runs (48 atoms, 5×5×5 k-mesh, spin-polarised): 54 s (bands at 26 k-points) and 98 s (bands at 81 k-points) on 16 vCPUs (AMD EPYC).", "Together these used 2.9 vCPU-hours."]}}